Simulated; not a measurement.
{"formula": "Sc3Ge2", "space_group": "R-3", "property": "optical response and colour of a metal", "method": {"name": "r²SCAN", "program": "dft", "known_error": "In our tests on 21 metals, its reflectance near 633 nm missed the measured one by 4 percentage points in the median, but by 19 to 28 in copper, TiN and AuAl₂, and in an earlier test by 38 in VN."}, "notes": ["The spectrum is that of independent particles, without local fields or spin–orbit coupling. The free electrons' damping isn't calculated, but taken as 0.1 eV. The transitions between bands are smeared by 0.1 eV, and their lifetimes, which would smooth peaks and dips, are left out.", "A reflectance is a flat surface's at normal incidence, and the colour is that of its mirror reflection in daylight. They and ε are means over polarisations. The film is free-standing and has that mean ε, and the sunlight is AM1.5G. The sphere is far smaller than the wavelength, and a value for a range is a mean over photon energy.", "The lowest plasmon is taken as the first energy at which ε₁ rises through zero with an ε₂ under 2, or under 5 if that zero is sharp. The strongest peak of energy loss can lie far higher. Over 8 eV ε₁ often grazes zero, so the plasmon can be many eV wide, and another zero could have counted. Its energy hasn't been tested against measurement."], "structure": {"cell": {"a": 8.046, "c": 16.791}, "sites": [["Sc", "3a", 0, 0, 0], ["Sc", "6c", 0, 0, 0.1808], ["Sc", "18f", 0.0011, 0.2581, 0.4129], ["Ge", "18f", 0.0116, 0.3925, 0.579]], "relaxed_in": "r²SCAN", "starting_structure": "a calculated one from the Open Quantum Materials Database"}, "values": {"unscreened_plasma_energy_of_free_electrons_eV": 1.38, "least_unscreened_plasma_energy_over_polarisations_eV": 1.08, "polarisation_of_plasmon_and_onset": "across c", "lowest_plasmon_eV": 15.67, "interband_onset_eV": null, "reflectance_percent": {"450 nm": 42, "550 nm": 46, "633 nm": 49, "650 nm": 49}, "permittivity_at_633_nm": {"ε1": 3.1, "ε2": 18}, "interband_ε2": {"0.5 eV": 38, "0.75 eV": 25, "1 eV": 25, "1.25 eV": 19, "1.5 eV": 23, "2 eV": 18, "3 eV": 10, "5 eV": 8.5}, "colour_CIELAB": {"L*": 74, "a*": 1, "b*": 5, "C*": 5}, "sunlight_absorbed_by_an_opaque_piece_percent": 51, "daylight_through_a_10_nm_film_percent": 30, "width_of_hyperbolic_range_eV": 0.0, "absorption_of_a_small_sphere_in_water_um2_per_um3": {"400 to 700 nm": 17, "700 to 1350 nm": 5.1}, "mean_interband_ε2_from_800_to_2500_nm": 24}, "ground_state": {"method": "r²SCAN", "program": "dft", "energy_above_hull_meV_per_atom": 76, "magnetic_order": "none"}, "notes_on_the_results": {"notes": ["The free electrons' plasma energy is 1.38 eV (1.5 across c and 1.1 along c). The plasmon is given for light polarised across c, where the crystal conducts best. That polarisation's ε₁ first rises through zero at 0.13 eV, but with an ε₂ of 134 that is too damped to count as a plasmon. The lowest zero that is sharp, or has little loss, is the plasmon at 15.67 eV.", "For light polarised across c, the ε₂ of the transitions between bands is already over 1 at 0.3 eV, the lowest energy that is looked at, so no onset is given. A clear window, in which it stays under 1 just above the plasmon, is looked for only where the plasmon lies under 5 eV.", "At 633 nm, depending on the polarisation, it reflects 48% across c and 51% along c, a contrast of 2 points by the unrounded values.", "The absorption of a small sphere of it in water has no strong, clear peak between 0.5 and 5 eV, but rises to 55 μm² per μm³ by 5 eV. The sphere's plasmon needs ε₁ near −3.5 and a small ε₂.", "From 4.37 eV to 5.18 eV, ε₁ is negative for one polarisation and positive for another. But to count as hyperbolic it has to be larger in size than ε₂ in both, and no such range is 0.05 eV wide. Within that stretch it comes nearest at 4.72 eV, where ε is 0.79 + 9.1i across c and −1.1 + 9.2i along c."]}, "run_times": {"this_property": ["r²SCAN single point with independent-particle optics (15 atoms, 6×6×6 k-mesh, 227 bands, k·p interpolation between the k-points): 47 s on 16 vCPUs (AMD EPYC)."]}}